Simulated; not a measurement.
{"formula": "Ho2RhSi3", "space_group": "P6_3/mmc", "property": "electron–phonon coupling and superconductivity", "method": {"name": "Harmonic phonons and their coupling to the electrons by linear response in r²SCAN, without spin–orbit coupling, and then the isotropic Eliashberg equations, with an assumed μ* of 0.13, the conventional value (arXiv:cond-mat/9604124), which we take at the phonons' root mean square energy", "program": "our DFT code", "known_error": "In our tests on 39 superconductors it gave 0.3 to 5.5 times the measured transition temperature, and typically 1.3 times, on 20 its λ was typically 1.5 times the value inferred from experiment, and a few metals that hardly superconduct, or don't, got transitions of up to 12 K, but no crystal in those tests has 4f moments."}, "notes": ["The mesh of phonons stands for a supercell 16 Å wide. The electrons' smearing of 0.4 eV, with which the phonons were calculated, can hide a weak charge-density wave. For the sums over the Fermi surface, the phonons and their coupling were interpolated onto a much denser mesh.", "The 4f moments of Ho, which would break the pairs and could remove any transition, are left out.", "A transition temperature of zero means that none was found down to 0.1 K.", "The remaining notes are on the crystal's structure and ground state.", "A measured crystal that otherwise matches it is reported with a distortion to a lower symmetry, which the calculated one lacks.", "The crystal's relaxation began in space group P-62c with 24 atoms in the primitive cell, and ended within 0.03 Å of the higher symmetry of space group P6_3/mmc.", "Ho is calculated as trivalent, with its 4f electrons held in the core, so their moment and levels are left out. Its PAW file is pslibrary's, regenerated with an added f projector that was set by agreement with VASP."], "caution": "Some of these results are doubtful; see the notes after them.", "values": {"electron_phonon_coupling_lambda": 0.25, "lambda_by_the_element_that_moves": {"Ho": 0.09, "Rh": 0.05, "Si": 0.12}, "three_lowest_branches_share_of_lambda_percent": 5, "most_strongly_coupled_share_of_the_zone_that_gives_half_of_lambda_percent": 46, "superconducting_temperature_without_4f_moments_K": 0.0, "superconducting_temperature_at_other_mu_star_without_4f_moments_K": {"0.10": 0, "0.16": 0}, "superconducting_temperature_anisotropic_without_4f_moments_K": 0.0, "sommerfeld_coefficient_with_phonon_enhancement_mJ_per_K2_per_mol_of_formula_units": 4.1, "states_of_both_spins_at_fermi_level_per_eV_per_atom": 0.23, "plasma_energy_eV": 2.9, "root_mean_square_fermi_speed_1e6_m_per_s": 0.5, "coupling_weighted_logarithmic_mean_phonon_energy_meV": 19, "coupling_weighted_root_mean_square_phonon_energy_meV": 25, "lambda_times_mean_square_phonon_energy_meV2": 160, "phonon_energy_below_which_half_of_lambda_lies_meV": 19, "highest_phonon_energy_meV": 58}, "structure": {"cell": {"a": 8.115, "c": 7.847}, "sites": [["Ho", "2b", 0, 0, 0.25], ["Ho", "6h", 0.4921, 0.9842, 0.25], ["Rh", "4f", "1/3", "2/3", 0.5311], ["Si", "12k", 0.167, 0.334, 0.5003]], "relaxed_in": "r²SCAN", "starting_structure": "a measured one from the Crystallography Open Database"}, "ground_state": {"method": "r²SCAN", "program": "our DFT code", "energy_above_hull_meV_per_atom": 0, "magnetic_order_without_4f_moments": "none"}, "notes_on_the_results": {"notes": ["The density of states is averaged over much less than 0.1 eV, and a mean over that range differs from it.", "With an eighth of the points on the mesh for the Fermi surface, λ comes out 1% lower. The full mesh's density of states is within 3% of the converged one. The phonons' own mesh wasn't refined."]}, "run_times": {"this_property": ["Our DFT code, r²SCAN single point (24 atoms, 3×3×3 k-mesh): 14 s on 4 vCPUs (AMD EPYC).", "Our DFT code, r²SCAN single point (24 atoms, 252 k-points): 17 s on 16 vCPUs (AMD EPYC).", "Our DFT code, r²SCAN relaxation (24 atoms, 5×5×5 k-mesh, 2 steps): 10 s on 16 vCPUs (AMD EPYC).", "Our DFT code, r²SCAN DFPT electron–phonon coupling with its ground state, Boltzmann resistivity and Eliashberg equations (24 atoms, 4×4×4 k-mesh, 2×2×2 q-mesh, 12×12×12 fine k- and q-mesh): 35 min on 60 vCPUs (AMD EPYC).", "Together these used 35 vCPU-hours."]}}